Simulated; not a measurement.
{"material": "amorphous Hf₀.₈B₀.₂O₁.₁₆N₀.₅ on GaN", "family": "amorphous insulators on GaN and silicon carbide", "design": {"channel": "GaN", "host": "Hf", "guest": "B", "share": 0.2, "nitrogen": 0.3}, "what": "one periodic stack of amorphous Hf₀.₈B₀.₂O₁.₁₆N₀.₅ and GaN(0001), with two interfaces", "formula": "Ga120Hf36B9H18N145O57", "method": "Quenched from the melt with the learned potential PET-MAD, and partly relaxed in r²SCAN with the channel's inner planes held. The barriers use this stack's line-up, HSE06 edges for the channel, and dielectric-dependent PBE0 edges for the vibrating glass. The channel is two mirrored halves, whose backs are capped with hydrogen and face each other across a gap.", "check_against_measurements": {"summary": "Barriers for holes were compared with 18 photoemission values from three groups, mostly of simple oxides on GaN. A change of insulator within one group's values was 0.63 eV off, against 1.03 eV for predicting no change, but among the metal oxides alone it was hardly better than predicting no change. Barriers for electrons failed the same check (1.6 eV off, no better than no change), and oxynitrides, the interface's own dipole and the other properties are unchecked.", "properties": {"barrier for holes": {"bar": "missed, with an error in a change of 0.63 eV, where 0.5 was allowed and predicting no change gives 1.03", "least_change_taken_as_resolved": "0.65 eV"}}, "failed": {"barrier for electrons": "an error in a change of 1.63 eV, against a bar of 0.50 and 1.60 for predicting no change"}}, "known_limit": "Against 12 measured cases on GaN and SiC, ten of this method's conduction edges were within about 0.8 eV, as often high as low. MgO's was about 3 eV too low, and that of an oxide of Al and Ti 1.5 eV too high. So a change in the barrier for electrons between insulators was no better than predicting none.", "caveats": ["By our own rule, a cell is partly crystallised if its cations' strongest Bragg peak is over half a perfect crystal's. Glassy ones have 0.15 to 0.4 of it, and some lie between.", "The hybrid's gaps of these glasses can miss those of real films by about 2 eV either way. Silica's is 9.9 eV against a measured 8.9 (Afanas'ev and Stesmans, 2000), and MgO's barriers on GaN are 2.3 eV for holes and 0.1 for electrons, against a measured 1.2 and 2.8 (Supardan and colleagues, 2019)."], "against_photoemission": "This very pair wasn't compared. In the check's HfO₂ on GaN, the barrier for holes is 0.31 eV above the median of 2 series of measurements (whose values span 1.3 eV). Nitrogen moves the valence edge, and this design may miss by another amount.", "quench_ps": 13.8, "partly_crystallised": false, "strongest_bragg_peak_of_the_cations": 0.254, "barriers_ev": {"electrons": 1.244, "holes": 0.169}, "r2scan_gap_at_one_k_point_ev": 1.861, "largest_force_left_ev_angstrom": 0.043, "structure_from_learned_potential": {"lattice_angstrom": [[9.567, 5.524, 0.0], [-9.567, 5.524, 0.0], [0.0, 0.0, 46.515]], "sites_fractional": [["Ga", 0.995, 0.4969, 0.6042], ["Ga", 0.1614, 0.8273, 0.5978], ["Ga", 0.9953, 0.9952, 0.6034], ["Ga", 0.1655, 0.3303, 0.6036], ["Ga", 0.3262, 0.6635, 0.6017], ["Ga", 0.3244, 0.1522, 0.6043], ["Ga", 0.4866, 0.4847, 0.6042], ["Ga", 0.6662, 0.8292, 0.6012], ["Ga", 0.4966, 0.994, 0.6017], ["Ga", 0.6646, 0.33, 0.6034], ["Ga", 0.8306, 0.6611, 0.6037], ["Ga", 0.8295, 0.1612, 0.6026], ["N", 0.1589, 0.6579, 0.5879], ["N", 0.332, 0.9941, 0.5877], ["N", 0.1639, 0.1636, 0.5902], ["N", 0.3286, 0.4972, 0.5895], ["N", 0.4968, 0.8273, 0.5886], ["N", 0.4936, 0.3219, 0.5904], ["N", 0.6583, 0.6548, 0.5909], ["N", 0.8308, 0.9975, 0.5882], ["N", 0.664, 0.1632, 0.5892], ["N", 0.8305, 0.4947, 0.5891], ["N", 0.9928, 0.8289, 0.5885], ["N", 0.9984, 0.3308, 0.5907], ["Ga", 0.1655, 0.6645, 0.5465], ["Ga", 0.3342, 0.0006, 0.5464], ["Ga", 0.1665, 0.1663, 0.5479], ["Ga", 0.333, 0.4996, 0.5474], ["Ga", 0.4997, 0.8328, 0.5469], ["Ga", 0.4993, 0.3315, 0.548], ["Ga", 0.6655, 0.6644, 0.548], ["Ga", 0.8334, 0.0002, 0.5469], ["Ga", 0.6667, 0.1667, 0.5473], ["Ga", 0.8334, 0.4994, 0.5475], ["Ga", 0.9979, 0.8328, 0.5469], ["Ga", 0.0002, 0.3335, 0.5479], ["N", 0.0, 0.5, 0.5336], ["N", 0.1667, 0.8333, 0.5336], ["N", 0.0, 0.0, 0.5336], ["N", 0.1667, 0.3333, 0.5336], ["N", 0.3333, 0.6667, 0.5336], ["N", 0.3333, 0.1667, 0.5336], ["N", 0.5, 0.5, 0.5336], ["N", 0.6667, 0.8333, 0.5336], ["N", 0.5, 0.0, 0.5336], ["N", 0.6667, 0.3333, 0.5336], ["N", 0.8333, 0.6667, 0.5336], ["N", 0.8333, 0.1667, 0.5336], ["Ga", 0.0, 0.5, 0.4915], ["Ga", 0.1667, 0.8333, 0.4915], ["Ga", 0.0, 0.0, 0.4915], ["Ga", 0.1667, 0.3333, 0.4915], ["Ga", 0.3333, 0.6667, 0.4915], ["Ga", 0.3333, 0.1667, 0.4915], ["Ga", 0.5, 0.5, 0.4915], ["Ga", 0.6667, 0.8333, 0.4915], ["Ga", 0.5, 0.0, 0.4915], ["Ga", 0.6667, 0.3333, 0.4915], ["Ga", 0.8333, 0.6667, 0.4915], ["Ga", 0.8333, 0.1667, 0.4915], ["N", 0.1667, 0.6667, 0.4778], ["N", 0.3333, 1.0, 0.4778], ["N", 0.1667, 0.1667, 0.4778], ["N", 0.3333, 0.5, 0.4778], ["N", 0.5, 0.8333, 0.4778], ["N", 0.5, 0.3333, 0.4778], ["N", 0.6667, 0.6667, 0.4778], ["N", 0.8333, 1.0, 0.4778], ["N", 0.6667, 0.1667, 0.4778], ["N", 0.8333, 0.5, 0.4778], ["N", 0.0, 0.8333, 0.4778], ["N", 1.0, 0.3333, 0.4778], ["Ga", 0.1667, 0.6667, 0.4357], ["Ga", 0.3333, 1.0, 0.4357], ["Ga", 0.1667, 0.1667, 0.4357], ["Ga", 0.3333, 0.5, 0.4357], ["Ga", 0.5, 0.8333, 0.4357], ["Ga", 0.5, 0.3333, 0.4357], ["Ga", 0.6667, 0.6667, 0.4357], ["Ga", 0.8333, 1.0, 0.4357], ["Ga", 0.6667, 0.1667, 0.4357], ["Ga", 0.8333, 0.5, 0.4357], ["Ga", 0.0, 0.8333, 0.4357], ["Ga", 1.0, 0.3333, 0.4357], ["N", 0.0, 0.5, 0.4219], ["N", 0.1667, 0.8333, 0.4219], ["N", 0.0, 0.0, 0.4219], ["N", 0.1667, 0.3333, 0.4219], ["N", 0.3333, 0.6667, 0.4219], ["N", 0.3333, 0.1667, 0.4219], ["N", 0.5, 0.5, 0.4219], ["N", 0.6667, 0.8333, 0.4219], ["N", 0.5, 0.0, 0.4219], ["N", 0.6667, 0.3333, 0.4219], ["N", 0.8333, 0.6667, 0.4219], ["N", 0.8333, 0.1667, 0.4219], ["Ga", 0.0, 0.5, 0.3799], ["Ga", 0.1667, 0.8333, 0.3799], ["Ga", 0.0, 0.0, 0.3799], ["Ga", 0.1667, 0.3333, 0.3799], ["Ga", 0.3333, 0.6667, 0.3799], ["Ga", 0.3333, 0.1667, 0.3799], ["Ga", 0.5, 0.5, 0.3799], ["Ga", 0.6667, 0.8333, 0.3799], ["Ga", 0.5, 0.0, 0.3799], ["Ga", 0.6667, 0.3333, 0.3799], ["Ga", 0.8333, 0.6667, 0.3799], ["Ga", 0.8333, 0.1667, 0.3799], ["N", 0.1667, 0.6667, 0.3661], ["N", 0.3333, 1.0, 0.3661], ["N", 0.1667, 0.1667, 0.3661], ["N", 0.3333, 0.5, 0.3661], ["N", 0.5, 0.8333, 0.3661], ["N", 0.5, 0.3333, 0.3661], ["N", 0.6667, 0.6667, 0.3661], ["N", 0.8333, 1.0, 0.3661], ["N", 0.6667, 0.1667, 0.3661], ["N", 0.8333, 0.5, 0.3661], ["N", 0.0, 0.8333, 0.3661], ["N", 1.0, 0.3333, 0.3661], ["H", 0.3333, 1.0, 0.3442], ["H", 0.1667, 0.1667, 0.3442], ["H", 0.3333, 0.5, 0.3442], ["H", 0.5, 0.8333, 0.3442], ["H", 0.6667, 0.6667, 0.3442], ["H", 0.6667, 0.1667, 0.3442], ["H", 0.8333, 0.5, 0.3442], ["H", 0.0, 0.8333, 0.3442], ["H", 1.0, 0.3333, 0.3442], ["Ga", 0.0017, 0.4945, 0.997], ["Ga", 0.1706, 0.8358, 0.9981], ["Ga", 0.0016, 0.0001, 0.0085], ["Ga", 0.1682, 0.3281, 0.0008], ["Ga", 0.3332, 0.6675, 0.0003], ["Ga", 0.3368, 0.1631, 0.0026], ["Ga", 0.5038, 0.4997, 0.9993], ["Ga", 0.6656, 0.8325, 1.0], ["Ga", 0.5011, 0.0014, 0.9978], ["Ga", 0.668, 0.3346, 0.9986], ["Ga", 0.8381, 0.6717, 0.9979], ["Ga", 0.8316, 0.1667, 0.0018], ["N", 0.1645, 0.6641, 0.0124], ["N", 0.3357, 0.9956, 0.0146], ["N", 0.169, 0.1648, 0.0159], ["N", 0.3348, 0.5002, 0.0132], ["N", 0.5008, 0.833, 0.0133], ["N", 0.5028, 0.3348, 0.0139], ["N", 0.6715, 0.6687, 0.013], ["N", 0.8322, 0.998, 0.0143], ["N", 0.6652, 0.1676, 0.0136], ["N", 0.838, 0.5039, 0.0113], ["N", 0.0029, 0.8328, 0.0137], ["N", 0.0015, 0.3308, 0.0142], ["Ga", 0.1659, 0.6657, 0.055], ["Ga", 0.3338, 0.9985, 0.0559], ["Ga", 0.1687, 0.1684, 0.0576], ["Ga", 0.3341, 0.5006, 0.0555], ["Ga", 0.4996, 0.8336, 0.0555], ["Ga", 0.5013, 0.3343, 0.0558], ["Ga", 0.6676, 0.6668, 0.0554], ["Ga", 0.8313, 0.9997, 0.057], ["Ga", 0.6652, 0.1667, 0.0555], ["Ga", 0.8344, 0.5004, 0.0545], ["Ga", 0.0005, 0.8307, 0.0565], ["Ga", 0.0005, 0.334, 0.0558], ["N", 0.0, 0.5, 0.0696], ["N", 0.1667, 0.8333, 0.0696], ["N", 0.0, 0.0, 0.0696], ["N", 0.1667, 0.3333, 0.0696], ["N", 0.3333, 0.6667, 0.0696], ["N", 0.3333, 0.1667, 0.0696], ["N", 0.5, 0.5, 0.0696], ["N", 0.6667, 0.8333, 0.0696], ["N", 0.5, 0.0, 0.0696], ["N", 0.6667, 0.3333, 0.0696], ["N", 0.8333, 0.6667, 0.0696], ["N", 0.8333, 0.1667, 0.0696], ["Ga", 0.0, 0.5, 0.1117], ["Ga", 0.1667, 0.8333, 0.1117], ["Ga", 0.0, 0.0, 0.1117], ["Ga", 0.1667, 0.3333, 0.1117], ["Ga", 0.3333, 0.6667, 0.1117], ["Ga", 0.3333, 0.1667, 0.1117], ["Ga", 0.5, 0.5, 0.1117], ["Ga", 0.6667, 0.8333, 0.1117], ["Ga", 0.5, 0.0, 0.1117], ["Ga", 0.6667, 0.3333, 0.1117], ["Ga", 0.8333, 0.6667, 0.1117], ["Ga", 0.8333, 0.1667, 0.1117], ["N", 0.1667, 0.6667, 0.1254], ["N", 0.3333, 1.0, 0.1254], ["N", 0.1667, 0.1667, 0.1254], ["N", 0.3333, 0.5, 0.1254], ["N", 0.5, 0.8333, 0.1254], ["N", 0.5, 0.3333, 0.1254], ["N", 0.6667, 0.6667, 0.1254], ["N", 0.8333, 1.0, 0.1254], ["N", 0.6667, 0.1667, 0.1254], ["N", 0.8333, 0.5, 0.1254], ["N", 0.0, 0.8333, 0.1254], ["N", 1.0, 0.3333, 0.1254], ["Ga", 0.1667, 0.6667, 0.1675], ["Ga", 0.3333, 1.0, 0.1675], ["Ga", 0.1667, 0.1667, 0.1675], ["Ga", 0.3333, 0.5, 0.1675], ["Ga", 0.5, 0.8333, 0.1675], ["Ga", 0.5, 0.3333, 0.1675], ["Ga", 0.6667, 0.6667, 0.1675], ["Ga", 0.8333, 1.0, 0.1675], ["Ga", 0.6667, 0.1667, 0.1675], ["Ga", 0.8333, 0.5, 0.1675], ["Ga", 0.0, 0.8333, 0.1675], ["Ga", 1.0, 0.3333, 0.1675], ["N", 0.0, 0.5, 0.1813], ["N", 0.1667, 0.8333, 0.1813], ["N", 0.0, 0.0, 0.1813], ["N", 0.1667, 0.3333, 0.1813], ["N", 0.3333, 0.6667, 0.1813], ["N", 0.3333, 0.1667, 0.1813], ["N", 0.5, 0.5, 0.1813], ["N", 0.6667, 0.8333, 0.1813], ["N", 0.5, 0.0, 0.1813], ["N", 0.6667, 0.3333, 0.1813], ["N", 0.8333, 0.6667, 0.1813], ["N", 0.8333, 0.1667, 0.1813], ["Ga", 0.0, 0.5, 0.2233], ["Ga", 0.1667, 0.8333, 0.2233], ["Ga", 0.0, 0.0, 0.2233], ["Ga", 0.1667, 0.3333, 0.2233], ["Ga", 0.3333, 0.6667, 0.2233], ["Ga", 0.3333, 0.1667, 0.2233], ["Ga", 0.5, 0.5, 0.2233], ["Ga", 0.6667, 0.8333, 0.2233], ["Ga", 0.5, 0.0, 0.2233], ["Ga", 0.6667, 0.3333, 0.2233], ["Ga", 0.8333, 0.6667, 0.2233], ["Ga", 0.8333, 0.1667, 0.2233], ["N", 0.1667, 0.6667, 0.2371], ["N", 0.3333, 1.0, 0.2371], ["N", 0.1667, 0.1667, 0.2371], ["N", 0.3333, 0.5, 0.2371], ["N", 0.5, 0.8333, 0.2371], ["N", 0.5, 0.3333, 0.2371], ["N", 0.6667, 0.6667, 0.2371], ["N", 0.8333, 1.0, 0.2371], ["N", 0.6667, 0.1667, 0.2371], ["N", 0.8333, 0.5, 0.2371], ["N", 0.0, 0.8333, 0.2371], ["N", 1.0, 0.3333, 0.2371], ["H", 0.3333, 1.0, 0.259], ["H", 0.1667, 0.1667, 0.259], ["H", 0.3333, 0.5, 0.259], ["H", 0.5, 0.8333, 0.259], ["H", 0.6667, 0.6667, 0.259], ["H", 0.6667, 0.1667, 0.259], ["H", 0.8333, 0.5, 0.259], ["H", 0.0, 0.8333, 0.259], ["H", 1.0, 0.3333, 0.259], ["O", 0.9983, 0.702, 0.8468], ["N", 0.3926, 0.5264, 0.7489], ["O", 0.9594, 0.146, 0.69], ["O", 0.6549, 0.9843, 0.6849], ["Hf", 0.4228, 0.4089, 0.7799], ["O", 0.8354, 0.4357, 0.8912], ["N", 0.9913, 0.7101, 0.7734], ["O", 0.8211, 0.3208, 0.6872], ["B", 0.1429, 0.3781, 0.8864], ["O", 0.5108, 0.3341, 0.7474], ["O", 0.597, 0.4489, 0.8645], ["O", 0.5508, 0.0413, 0.7939], ["O", 0.6748, 0.845, 0.9591], ["O", 0.3151, 0.6821, 0.6413], ["Hf", 0.239, 0.1848, 0.933], ["Hf", 0.9204, 0.9956, 0.886], ["Hf", 0.2587, 0.5415, 0.8279], ["Hf", 0.4994, 0.8066, 0.6645], ["Hf", 0.0188, 0.7951, 0.9287], ["Hf", 0.0584, 0.2126, 0.8285], ["Hf", 0.0525, 0.6125, 0.7432], ["O", 0.2725, 0.9256, 0.9012], ["Hf", 0.3541, 0.9486, 0.712], ["O", 0.5556, 0.8713, 0.8355], ["Hf", 0.3342, 0.5712, 0.71], ["O", 0.1, 0.0805, 0.8526], ["N", 0.4266, 0.2568, 0.9079], ["N", 0.0572, 0.0276, 0.7961], ["Hf", 0.8018, 0.6274, 0.8668], ["O", 0.2444, 0.6233, 0.7499], ["Hf", 0.4549, 0.1299, 0.7664], ["O", 0.3889, 0.2136, 0.8552], ["N", 0.1747, 0.3088, 0.9604], ["Hf", 0.8338, 0.9639, 0.6702], ["N", 0.2149, 0.3442, 0.9081], ["Hf", 0.0968, 0.913, 0.7596], ["O", 0.5146, 0.0392, 0.7379], ["O", 0.1907, 0.8239, 0.7361], ["N", 0.3236, 0.9523, 0.8449], ["Hf", 0.9925, 0.3142, 0.6717], ["O", 0.9243, 0.8116, 0.889], ["N", 0.5101, 0.6429, 0.6852], ["B", 0.9152, 0.9633, 0.7967], ["O", 0.0321, 0.412, 0.8207], ["O", 0.9846, 0.6108, 0.6991], ["Hf", 0.3926, 0.4025, 0.8779], ["O", 0.0603, 0.0135, 0.9208], ["O", 0.6333, 0.1773, 0.9051], ["N", 0.8708, 0.1135, 0.8518], ["O", 0.3132, 0.3556, 0.6876], ["N", 0.1664, 0.8332, 0.9578], ["N", 0.5124, 0.5234, 0.9588], ["Hf", 0.4426, 0.2947, 0.7072], ["Hf", 0.6719, 0.9962, 0.9339], ["N", 0.1916, 0.3707, 0.8579], ["Hf", 0.4413, 0.0939, 0.882], ["O", 0.1614, 0.8223, 0.6373], ["O", 0.5929, 0.5494, 0.7976], ["O", 0.3039, 0.0979, 0.7343], ["B", 0.9833, 0.5073, 0.8981], ["Hf", 0.9759, 0.5915, 0.8071], ["O", 0.3046, 0.6806, 0.8646], ["O", 0.6709, 0.8431, 0.6406], ["N", 0.767, 0.7604, 0.6924], ["N", 0.9623, 0.4489, 0.7731], ["B", 0.8588, 0.8178, 0.7142], ["Hf", 0.6389, 0.3618, 0.9202], ["O", 0.3253, 0.6666, 0.9575], ["O", 0.001, 0.5036, 0.6454], ["Hf", 0.5945, 0.3276, 0.8321], ["O", 0.8524, 0.7194, 0.9568], ["Hf", 0.6072, 0.7207, 0.8138], ["N", 0.8618, 0.125, 0.9092], ["B", 0.9612, 0.3555, 0.7936], ["B", 0.3469, 0.6103, 0.7654], ["O", 0.21, 0.9137, 0.6806], ["Hf", 0.6519, 0.1522, 0.6673], ["Hf", 0.1591, 0.6807, 0.6701], ["O", 0.8264, 0.1483, 0.9621], ["O", 0.5087, 0.9917, 0.6415], ["Hf", 0.3845, 0.8658, 0.811], ["N", 0.7776, 0.9113, 0.7992], ["O", 0.4491, 0.5783, 0.8453], ["O", 0.7104, 0.8527, 0.9031], ["O", 0.2446, 0.3652, 0.8033], ["N", 0.3426, 0.7649, 0.6957], ["N", 0.4714, 0.5869, 0.9048], ["N", 0.0595, 0.6527, 0.9043], ["Hf", 0.5237, 0.7497, 0.8776], ["O", 0.6282, 0.4967, 0.6923], ["O", 0.2733, 0.0793, 0.6413], ["Hf", 0.9985, 0.2924, 0.9393], ["O", 0.4919, 0.8827, 0.9035], ["O", 0.7271, 0.5721, 0.91], ["O", 0.6712, 0.3475, 0.9593], ["O", 0.1437, 0.4915, 0.6915], ["O", 0.2837, 0.9648, 0.7879], ["O", 0.1891, 0.6874, 0.8179], ["Hf", 0.1812, 0.766, 0.868], ["Hf", 0.3337, 0.8406, 0.9376], ["N", 0.9564, 0.8988, 0.7317], ["N", 0.0279, 0.4028, 0.8944], ["Hf", 0.2544, 0.0744, 0.8247], ["O", 0.9654, 0.9788, 0.6416], ["O", 0.8305, 0.6293, 0.6421], ["N", 0.5038, 0.9832, 0.9575], ["O", 0.68, 0.3286, 0.6435], ["O", 0.9978, 0.4486, 0.9583], ["O", 0.8949, 0.2098, 0.7952], ["O", 0.7842, 0.496, 0.8261], ["B", 0.304, 0.3687, 0.6574], ["O", 0.4167, 0.4069, 0.6407], ["Hf", 0.8088, 0.4991, 0.6712], ["Hf", 0.8146, 0.234, 0.8794], ["Hf", 0.7187, 0.0685, 0.8195], ["O", 0.4924, 0.1642, 0.6892], ["O", 0.1743, 0.3391, 0.6453], ["Hf", 0.6629, 0.6799, 0.9347], ["Hf", 0.3379, 0.5046, 0.9412], ["B", 0.6305, 0.6308, 0.6901], ["N", 0.4051, 0.6781, 0.7933], ["B", 0.2166, 0.9503, 0.6524], ["N", 0.6508, 0.1877, 0.847], ["N", 0.4309, 0.2397, 0.8014], ["O", 0.319, 0.1434, 0.9644], ["O", 0.8308, 0.1674, 0.6429], ["O", 0.7113, 0.7364, 0.8519]]}, "structure_after_r2scan": {"lattice_angstrom": [[9.567, 5.524, 0.0], [-9.567, 5.524, 0.0], [0.0, 0.0, 46.515]], "sites_fractional": [["Ga", 0.9968, 0.4997, 0.6045], ["Ga", 0.1625, 0.8297, 0.5982], ["Ga", 0.9964, 0.9972, 0.6038], ["Ga", 0.1671, 0.3324, 0.6038], ["Ga", 0.3283, 0.6664, 0.6023], ["Ga", 0.3259, 0.1547, 0.6042], ["Ga", 0.4883, 0.4873, 0.6044], ["Ga", 0.6674, 0.8313, 0.6019], ["Ga", 0.4981, 0.9968, 0.6023], ["Ga", 0.6663, 0.3324, 0.6035], ["Ga", 0.8317, 0.6632, 0.6038], ["Ga", 0.8312, 0.1632, 0.6031], ["N", 0.1609, 0.6608, 0.5883], ["N", 0.3333, 0.9962, 0.5878], ["N", 0.165, 0.1656, 0.5902], ["N", 0.3299, 0.4995, 0.5896], ["N", 0.4985, 0.8301, 0.589], ["N", 0.4949, 0.3243, 0.5905], ["N", 0.6595, 0.6572, 0.591], ["N", 0.8319, 0.9992, 0.5886], ["N", 0.6659, 0.1654, 0.5895], ["N", 0.8321, 0.497, 0.5892], ["N", 0.9941, 0.8311, 0.5886], ["N", 0.9999, 0.3329, 0.5909], ["Ga", 0.1656, 0.6649, 0.5468], ["Ga", 0.3345, 0.0007, 0.5466], ["Ga", 0.1665, 0.1665, 0.548], ["Ga", 0.3331, 0.5, 0.5476], ["Ga", 0.4999, 0.8332, 0.5473], ["Ga", 0.4994, 0.3318, 0.5481], ["Ga", 0.6656, 0.6648, 0.5482], ["Ga", 0.8335, 0.0004, 0.5472], ["Ga", 0.6668, 0.1668, 0.5476], ["Ga", 0.8336, 0.4997, 0.5476], ["Ga", 0.998, 0.8332, 0.547], ["Ga", 0.0003, 0.3337, 0.5481], ["N", 0.0, 0.5, 0.5336], ["N", 0.1667, 0.8333, 0.5336], ["N", 0.0, 0.0, 0.5336], ["N", 0.1667, 0.3333, 0.5336], ["N", 0.3333, 0.6667, 0.5336], ["N", 0.3333, 0.1667, 0.5336], ["N", 0.5, 0.5, 0.5336], ["N", 0.6667, 0.8333, 0.5336], ["N", 0.5, 0.0, 0.5336], ["N", 0.6667, 0.3333, 0.5336], ["N", 0.8333, 0.6667, 0.5336], ["N", 0.8333, 0.1667, 0.5336], ["Ga", 0.0, 0.5, 0.4915], ["Ga", 0.1667, 0.8333, 0.4915], ["Ga", 0.0, 0.0, 0.4915], ["Ga", 0.1667, 0.3333, 0.4915], ["Ga", 0.3333, 0.6667, 0.4915], ["Ga", 0.3333, 0.1667, 0.4915], ["Ga", 0.5, 0.5, 0.4915], ["Ga", 0.6667, 0.8333, 0.4915], ["Ga", 0.5, 0.0, 0.4915], ["Ga", 0.6667, 0.3333, 0.4915], ["Ga", 0.8333, 0.6667, 0.4915], ["Ga", 0.8333, 0.1667, 0.4915], ["N", 0.1667, 0.6667, 0.4778], ["N", 0.3333, 1.0, 0.4778], ["N", 0.1667, 0.1667, 0.4778], ["N", 0.3333, 0.5, 0.4778], ["N", 0.5, 0.8333, 0.4778], ["N", 0.5, 0.3333, 0.4778], ["N", 0.6667, 0.6667, 0.4778], ["N", 0.8333, 1.0, 0.4778], ["N", 0.6667, 0.1667, 0.4778], ["N", 0.8333, 0.5, 0.4778], ["N", 0.0, 0.8333, 0.4778], ["N", 1.0, 0.3333, 0.4778], ["Ga", 0.1667, 0.6667, 0.4357], ["Ga", 0.3333, 1.0, 0.4357], ["Ga", 0.1667, 0.1667, 0.4357], ["Ga", 0.3333, 0.5, 0.4357], ["Ga", 0.5, 0.8333, 0.4357], ["Ga", 0.5, 0.3333, 0.4357], ["Ga", 0.6667, 0.6667, 0.4357], ["Ga", 0.8333, 1.0, 0.4357], ["Ga", 0.6667, 0.1667, 0.4357], ["Ga", 0.8333, 0.5, 0.4357], ["Ga", 0.0, 0.8333, 0.4357], ["Ga", 1.0, 0.3333, 0.4357], ["N", 0.0, 0.5, 0.4219], ["N", 0.1667, 0.8333, 0.4219], ["N", 0.0, 0.0, 0.4219], ["N", 0.1667, 0.3333, 0.4219], ["N", 0.3333, 0.6667, 0.4219], ["N", 0.3333, 0.1667, 0.4219], ["N", 0.5, 0.5, 0.4219], ["N", 0.6667, 0.8333, 0.4219], ["N", 0.5, 0.0, 0.4219], ["N", 0.6667, 0.3333, 0.4219], ["N", 0.8333, 0.6667, 0.4219], ["N", 0.8333, 0.1667, 0.4219], ["Ga", 0.0, 0.5, 0.3799], ["Ga", 0.1667, 0.8333, 0.3799], ["Ga", 0.0, 0.0, 0.3799], ["Ga", 0.1667, 0.3333, 0.3799], ["Ga", 0.3333, 0.6667, 0.3799], ["Ga", 0.3333, 0.1667, 0.3799], ["Ga", 0.5, 0.5, 0.3799], ["Ga", 0.6667, 0.8333, 0.3799], ["Ga", 0.5, 0.0, 0.3799], ["Ga", 0.6667, 0.3333, 0.3799], ["Ga", 0.8333, 0.6667, 0.3799], ["Ga", 0.8333, 0.1667, 0.3799], ["N", 0.1667, 0.6667, 0.3661], ["N", 0.3333, 1.0, 0.3661], ["N", 0.1667, 0.1667, 0.3661], ["N", 0.3333, 0.5, 0.3661], ["N", 0.5, 0.8333, 0.3661], ["N", 0.5, 0.3333, 0.3661], ["N", 0.6667, 0.6667, 0.3661], ["N", 0.8333, 1.0, 0.3661], ["N", 0.6667, 0.1667, 0.3661], ["N", 0.8333, 0.5, 0.3661], ["N", 0.0, 0.8333, 0.3661], ["N", 1.0, 0.3333, 0.3661], ["H", 0.3333, 1.0, 0.3442], ["H", 0.1667, 0.1667, 0.3442], ["H", 0.3333, 0.5, 0.3442], ["H", 0.5, 0.8333, 0.3442], ["H", 0.6667, 0.6667, 0.3442], ["H", 0.6667, 0.1667, 0.3442], ["H", 0.8333, 0.5, 0.3442], ["H", 0.0, 0.8333, 0.3442], ["H", 1.0, 0.3333, 0.3442], ["Ga", 0.0031, 0.4994, 0.9974], ["Ga", 0.1722, 0.8401, 0.9978], ["Ga", 0.0032, 0.0038, 0.0078], ["Ga", 0.1702, 0.3331, 0.0007], ["Ga", 0.3347, 0.6728, 0.0002], ["Ga", 0.3378, 0.1673, 0.0025], ["Ga", 0.5056, 0.505, 0.9991], ["Ga", 0.6674, 0.8374, 0.0001], ["Ga", 0.5032, 0.0059, 0.9977], ["Ga", 0.6695, 0.3396, 0.9983], ["Ga", 0.8397, 0.6769, 0.998], ["Ga", 0.8342, 0.1716, 0.0017], ["N", 0.1662, 0.6685, 0.0127], ["N", 0.3374, 0.0001, 0.0146], ["N", 0.17, 0.1687, 0.0159], ["N", 0.3369, 0.5055, 0.0134], ["N", 0.5024, 0.8371, 0.0136], ["N", 0.5042, 0.3391, 0.0138], ["N", 0.6733, 0.6733, 0.0133], ["N", 0.8344, 0.0026, 0.0144], ["N", 0.6678, 0.1729, 0.0135], ["N", 0.8392, 0.5083, 0.0116], ["N", 0.0047, 0.837, 0.014], ["N", 0.0033, 0.3354, 0.0144], ["Ga", 0.1661, 0.6664, 0.0549], ["Ga", 0.334, 0.999, 0.0557], ["Ga", 0.1686, 0.1686, 0.0574], ["Ga", 0.3343, 0.5014, 0.0554], ["Ga", 0.4997, 0.834, 0.0554], ["Ga", 0.5015, 0.3348, 0.0555], ["Ga", 0.6677, 0.6673, 0.0553], ["Ga", 0.8316, 0.0001, 0.0568], ["Ga", 0.6654, 0.1673, 0.0553], ["Ga", 0.8345, 0.501, 0.0544], ["Ga", 0.0008, 0.8314, 0.0563], ["Ga", 0.0007, 0.3344, 0.0558], ["N", 0.0, 0.5, 0.0696], ["N", 0.1667, 0.8333, 0.0696], ["N", 0.0, 0.0, 0.0696], ["N", 0.1667, 0.3333, 0.0696], ["N", 0.3333, 0.6667, 0.0696], ["N", 0.3333, 0.1667, 0.0696], ["N", 0.5, 0.5, 0.0696], ["N", 0.6667, 0.8333, 0.0696], ["N", 0.5, 0.0, 0.0696], ["N", 0.6667, 0.3333, 0.0696], ["N", 0.8333, 0.6667, 0.0696], ["N", 0.8333, 0.1667, 0.0696], ["Ga", 0.0, 0.5, 0.1117], ["Ga", 0.1667, 0.8333, 0.1117], ["Ga", 0.0, 0.0, 0.1117], ["Ga", 0.1667, 0.3333, 0.1117], ["Ga", 0.3333, 0.6667, 0.1117], ["Ga", 0.3333, 0.1667, 0.1117], ["Ga", 0.5, 0.5, 0.1117], ["Ga", 0.6667, 0.8333, 0.1117], ["Ga", 0.5, 0.0, 0.1117], ["Ga", 0.6667, 0.3333, 0.1117], ["Ga", 0.8333, 0.6667, 0.1117], ["Ga", 0.8333, 0.1667, 0.1117], ["N", 0.1667, 0.6667, 0.1254], ["N", 0.3333, 1.0, 0.1254], ["N", 0.1667, 0.1667, 0.1254], ["N", 0.3333, 0.5, 0.1254], ["N", 0.5, 0.8333, 0.1254], ["N", 0.5, 0.3333, 0.1254], ["N", 0.6667, 0.6667, 0.1254], ["N", 0.8333, 1.0, 0.1254], ["N", 0.6667, 0.1667, 0.1254], ["N", 0.8333, 0.5, 0.1254], ["N", 0.0, 0.8333, 0.1254], ["N", 1.0, 0.3333, 0.1254], ["Ga", 0.1667, 0.6667, 0.1675], ["Ga", 0.3333, 1.0, 0.1675], ["Ga", 0.1667, 0.1667, 0.1675], ["Ga", 0.3333, 0.5, 0.1675], ["Ga", 0.5, 0.8333, 0.1675], ["Ga", 0.5, 0.3333, 0.1675], ["Ga", 0.6667, 0.6667, 0.1675], ["Ga", 0.8333, 1.0, 0.1675], ["Ga", 0.6667, 0.1667, 0.1675], ["Ga", 0.8333, 0.5, 0.1675], ["Ga", 0.0, 0.8333, 0.1675], ["Ga", 1.0, 0.3333, 0.1675], ["N", 0.0, 0.5, 0.1813], ["N", 0.1667, 0.8333, 0.1813], ["N", 0.0, 0.0, 0.1813], ["N", 0.1667, 0.3333, 0.1813], ["N", 0.3333, 0.6667, 0.1813], ["N", 0.3333, 0.1667, 0.1813], ["N", 0.5, 0.5, 0.1813], ["N", 0.6667, 0.8333, 0.1813], ["N", 0.5, 0.0, 0.1813], ["N", 0.6667, 0.3333, 0.1813], ["N", 0.8333, 0.6667, 0.1813], ["N", 0.8333, 0.1667, 0.1813], ["Ga", 0.0, 0.5, 0.2233], ["Ga", 0.1667, 0.8333, 0.2233], ["Ga", 0.0, 0.0, 0.2233], ["Ga", 0.1667, 0.3333, 0.2233], ["Ga", 0.3333, 0.6667, 0.2233], ["Ga", 0.3333, 0.1667, 0.2233], ["Ga", 0.5, 0.5, 0.2233], ["Ga", 0.6667, 0.8333, 0.2233], ["Ga", 0.5, 0.0, 0.2233], ["Ga", 0.6667, 0.3333, 0.2233], ["Ga", 0.8333, 0.6667, 0.2233], ["Ga", 0.8333, 0.1667, 0.2233], ["N", 0.1667, 0.6667, 0.2371], ["N", 0.3333, 1.0, 0.2371], ["N", 0.1667, 0.1667, 0.2371], ["N", 0.3333, 0.5, 0.2371], ["N", 0.5, 0.8333, 0.2371], ["N", 0.5, 0.3333, 0.2371], ["N", 0.6667, 0.6667, 0.2371], ["N", 0.8333, 1.0, 0.2371], ["N", 0.6667, 0.1667, 0.2371], ["N", 0.8333, 0.5, 0.2371], ["N", 0.0, 0.8333, 0.2371], ["N", 1.0, 0.3333, 0.2371], ["H", 0.3333, 1.0, 0.259], ["H", 0.1667, 0.1667, 0.259], ["H", 0.3333, 0.5, 0.259], ["H", 0.5, 0.8333, 0.259], ["H", 0.6667, 0.6667, 0.259], ["H", 0.6667, 0.1667, 0.259], ["H", 0.8333, 0.5, 0.259], ["H", 0.0, 0.8333, 0.259], ["H", 1.0, 0.3333, 0.259], ["O", 0.0061, 0.7225, 0.8472], ["N", 0.3987, 0.542, 0.75], ["O", 0.9652, 0.1563, 0.6907], ["O", 0.659, 0.9925, 0.6855], ["Hf", 0.4291, 0.4228, 0.7802], ["O", 0.8439, 0.4544, 0.8911], ["N", 0.0042, 0.7282, 0.7743], ["O", 0.8257, 0.329, 0.6874], ["B", 0.1489, 0.393, 0.8865], ["O", 0.516, 0.3482, 0.7472], ["O", 0.6061, 0.4629, 0.8663], ["O", 0.5612, 0.0612, 0.7944], ["O", 0.679, 0.8566, 0.9598], ["O", 0.3206, 0.6897, 0.6417], ["Hf", 0.2442, 0.1959, 0.9325], ["Hf", 0.9286, 0.013, 0.8853], ["Hf", 0.2663, 0.559, 0.8287], ["Hf", 0.5047, 0.8144, 0.6653], ["Hf", 0.0183, 0.8053, 0.9288], ["Hf", 0.066, 0.23, 0.8288], ["Hf", 0.0592, 0.6277, 0.7437], ["O", 0.2827, 0.9443, 0.9013], ["Hf", 0.3602, 0.9579, 0.7122], ["O", 0.5638, 0.8873, 0.8356], ["Hf", 0.3385, 0.5801, 0.7106], ["O", 0.1047, 0.0972, 0.8536], ["N", 0.4339, 0.2727, 0.9084], ["N", 0.068, 0.0445, 0.7965], ["Hf", 0.8099, 0.6437, 0.8672], ["O", 0.248, 0.6359, 0.7512], ["Hf", 0.4646, 0.1466, 0.7662], ["O", 0.394, 0.2321, 0.8552], ["N", 0.1803, 0.3204, 0.9606], ["Hf", 0.8403, 0.9751, 0.6706], ["N", 0.2193, 0.3564, 0.9084], ["Hf", 0.1057, 0.9308, 0.7593], ["O", 0.5168, 0.045, 0.739], ["O", 0.1972, 0.8381, 0.7364], ["N", 0.3338, 0.9713, 0.845], ["Hf", 0.998, 0.3233, 0.672], ["O", 0.9307, 0.8284, 0.8892], ["N", 0.5159, 0.6526, 0.6868], ["B", 0.9257, 0.9796, 0.797], ["O", 0.0411, 0.4318, 0.8207], ["O", 0.9898, 0.6215, 0.6989], ["Hf", 0.3979, 0.4169, 0.8776], ["O", 0.0632, 0.0256, 0.9217], ["O", 0.6399, 0.1939, 0.9056], ["N", 0.8787, 0.1335, 0.8522], ["O", 0.3171, 0.3652, 0.688], ["N", 0.1681, 0.8409, 0.9578], ["N", 0.516, 0.5345, 0.959], ["Hf", 0.4479, 0.3054, 0.7071], ["Hf", 0.6783, 0.008, 0.9335], ["N", 0.1983, 0.3873, 0.8582], ["Hf", 0.4493, 0.1119, 0.8819], ["O", 0.1635, 0.8297, 0.6376], ["O", 0.5965, 0.5615, 0.7991], ["O", 0.3104, 0.1115, 0.7346], ["B", 0.9917, 0.5242, 0.898], ["Hf", 0.9846, 0.61, 0.8081], ["O", 0.3122, 0.6951, 0.8659], ["O", 0.6747, 0.8492, 0.6411], ["N", 0.7733, 0.7689, 0.6926], ["N", 0.967, 0.4661, 0.7737], ["B", 0.8658, 0.8269, 0.7143], ["Hf", 0.6461, 0.3789, 0.92], ["O", 0.3278, 0.6763, 0.9581], ["O", 0.0051, 0.5103, 0.6454], ["Hf", 0.6021, 0.3461, 0.8324], ["O", 0.8563, 0.7334, 0.9582], ["Hf", 0.6156, 0.7375, 0.814], ["N", 0.8664, 0.1386, 0.9091], ["B", 0.9678, 0.373, 0.7939], ["B", 0.3541, 0.6266, 0.7662], ["O", 0.2167, 0.9236, 0.6808], ["Hf", 0.6567, 0.1607, 0.6677], ["Hf", 0.1642, 0.6897, 0.6703], ["O", 0.8332, 0.1584, 0.9623], ["O", 0.5126, 0.9998, 0.6421], ["Hf", 0.3929, 0.8843, 0.8103], ["N", 0.7879, 0.9281, 0.8004], ["O", 0.4562, 0.5935, 0.846], ["O", 0.7159, 0.8665, 0.9041], ["O", 0.2534, 0.3797, 0.8041], ["N", 0.3459, 0.7725, 0.6961], ["N", 0.4781, 0.601, 0.9054], ["N", 0.0686, 0.6698, 0.9042], ["Hf", 0.5312, 0.7642, 0.8776], ["O", 0.6339, 0.5052, 0.6926], ["O", 0.2792, 0.0879, 0.6417], ["Hf", 0.0047, 0.3042, 0.939], ["O", 0.4996, 0.8974, 0.9039], ["O", 0.7418, 0.5929, 0.9113], ["O", 0.6744, 0.3603, 0.9593], ["O", 0.147, 0.4988, 0.6921], ["O", 0.2937, 0.9819, 0.788], ["O", 0.1975, 0.7066, 0.8203], ["Hf", 0.1908, 0.7839, 0.8676], ["Hf", 0.3374, 0.8525, 0.9371], ["N", 0.9623, 0.9116, 0.7318], ["N", 0.0359, 0.4193, 0.895], ["Hf", 0.2628, 0.0916, 0.8244], ["O", 0.9721, 0.9879, 0.6422], ["O", 0.8342, 0.6373, 0.6423], ["N", 0.5065, 0.9909, 0.9578], ["O", 0.6854, 0.3352, 0.6434], ["O", 0.0017, 0.4573, 0.959], ["O", 0.9035, 0.2278, 0.7957], ["O", 0.7927, 0.5148, 0.8272], ["B", 0.3083, 0.3774, 0.6576], ["O", 0.4229, 0.4177, 0.6414], ["Hf", 0.8139, 0.5079, 0.6713], ["Hf", 0.8214, 0.2516, 0.8795], ["Hf", 0.727, 0.0845, 0.8194], ["O", 0.5011, 0.1754, 0.6903], ["O", 0.1782, 0.3456, 0.6454], ["Hf", 0.6666, 0.694, 0.9347], ["Hf", 0.3423, 0.5165, 0.9411], ["B", 0.637, 0.6405, 0.6906], ["N", 0.4119, 0.6961, 0.794], ["B", 0.2213, 0.9583, 0.6525], ["N", 0.6578, 0.2054, 0.8474], ["N", 0.4399, 0.2545, 0.8016], ["O", 0.3158, 0.1497, 0.9646], ["O", 0.8356, 0.1712, 0.6434], ["O", 0.716, 0.7518, 0.8528]]}, "definitions": "The barrier for holes is the channel's valence edge less the insulator's, and that for electrons is the insulator's conduction edge less the channel's. By our own rule, the glass's valence edge passes over one filled level for every 20 anions, which in oxides usually puts it 0.2 to 0.7 eV under the highest, and with nitrogen can put it further. Its conduction edge passes over up to as many empty levels that are spread over fewer than ten atoms.", "run_times": ["r²SCAN and HSE06 on the channel's crystal (4 atoms): 11 s on 16 vCPUs (Intel Xeon).", "melt, quench and vibrations of the glass with PET-MAD, 6 runs (106 atoms): 1,782 to 2,114 s each on 4 vCPUs (AMD EPYC).", "r²SCAN relaxation of the glass in the DFT code, 6 runs (106 atoms): 197 to 1,132 s each on 16 vCPUs (AMD EPYC, Intel Xeon).", "levels of the glass in the DFT code, once with HSE06 and twice with dielectric-dependent PBE0, 6 runs (106 atoms): 502 to 942 s each on 16 vCPUs (AMD EPYC, Intel Xeon).", "melt and quench of the insulator on the channel with PET-MAD, 10 runs (295 atoms): 1,401 to 2,539 s each on 16 vCPUs (AMD EPYC).", "r²SCAN relaxation of the stack in the DFT code, 10 runs (385 atoms): 489 to 1,904 s each on 16 vCPUs (AMD EPYC, Intel Xeon)."]}